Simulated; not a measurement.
{"formula": "Ba2Ir2ZnSn3", "space_group": "Cm", "property": "orbital make-up of the electronic states", "method": {"name": "r²SCAN, with Löwdin's projections of the states", "program": "our DFT code", "known_error": "In our tests on 61 crystals, our DFT code and VASP agreed within 0.05 eV on a centre and 1 point on a share nine times in ten, but another choice of orbitals often changes a share by 10 to 60% of itself, and typically moves a centre by 0.1 eV, or by 0.3 for an early metal's d and 0.7 for a metal's p."}, "notes": ["Our DFT code projects the states on free atoms' orbitals, made orthogonal by Löwdin's method, and our own script averages over energy, so counts and shares are approximate.", "A shell's centre is the mean energy of the middle 80% of its filled states, over all its element's atoms, and its marks are the means around their 10% and 90% points. Its count includes its share of the bonds, so a formally empty shell has one too.", "In our tests against measurement (in arXiv:1505.05245 and arXiv:2007.11150), r²SCAN put the d states of Zn and Cd 1.6 to 3.2 eV too high.", "Energies are from the Fermi level, and states are counted down to −12 eV, or −17 for Ba 5p, Zn 3d, Sn 5s and Sn 5p. A shell may have gaps between its marks, so its centre is a mean and needn't be a level. Weight in a distant band can pull a mark far out, and the centre too.", "Densities of states are of both spins, and are converged to about 5%, except beside narrow peaks and in dips. Those at the Fermi level are averaged over about 0.1 eV, so beside a steep edge they take in its tail.", "The rest of the states lies in shells that aren't named, such as most elements' outer s, or in no orbital, as between the atoms. Most metals' empty p shells aren't projected on, so their neighbours' counts and shares take in part of that weight.", "The empty d shell of Ba is projected on for the shares, and not for the counts.", "The d shell of Ba is wide enough to take in part of the neighbours' states, so its weight at the Fermi level can be too high.", "These states are calculated without spin–orbit coupling, which would split Ba 5p, Ir 5d and Sn 5p."], "values": {"filled_shells": {"Ba 5p": {"electrons_per_atom": 6.0, "centre_eV": -13.91, "lower_mark_eV": -14.2, "upper_mark_eV": -13.5}, "Ir 5d": {"electrons_per_atom": 8.4, "centre_eV": -2.36, "lower_mark_eV": -4.3, "upper_mark_eV": -1.0}, "Zn 3d": {"electrons_per_atom": 10.0, "centre_eV": -7.26, "lower_mark_eV": -7.5, "upper_mark_eV": -7.0}, "Sn 5s": {"electrons_per_atom": 1.5, "centre_eV": -7.55, "lower_mark_eV": -9.7, "upper_mark_eV": -2.9}, "Sn 5p": {"electrons_per_atom": 3.1, "centre_eV": -2.96, "lower_mark_eV": -6.8, "upper_mark_eV": -0.6}}, "states_at_the_fermi_level_per_eV_per_atom": 0.43, "mean_states_per_eV_per_atom_in_ranges_from_the_fermi_level": {"−1.5 to 0 eV": 0.63, "−0.3 to 0 eV": 0.42, "0 to 0.3 eV": 0.58, "0 to 1.5 eV": 0.42}, "shares_at_the_fermi_level_percent": {"Sn 5p": 33, "Ir 5d": 26, "Ba 5d": 23, "Sn 5s": 3, "the rest": 14}, "states_at_the_fermi_level_per_eV_per_atom_of_its_element": {"Ba 5d": 0.4, "Ir 5d": 0.45, "Zn 3d": 0.013, "Sn 5s": 0.034, "Sn 5p": 0.38}}, "structure": {"cell": {"a": 12.279, "b": 4.413, "c": 7.671, "beta": 90.27}, "sites": [["Ba", "2a", 0, 0, 0], ["Ba", "2a", 0.1051, 0, 0.5101], ["Ir", "2a", 0.262, 0, -0.0001], ["Ir", "2a", 0.8274, 0, 0.4965], ["Zn", "2a", 0.7441, 0, 0.8101], ["Sn", "2a", 0.3763, 0, 0.7], ["Sn", "2a", 0.3827, 0, 0.3047], ["Sn", "2a", 0.7158, 0, 0.1858]], "relaxed_in": "r²SCAN", "starting_structure": "a calculated one from the Open Quantum Materials Database"}, "ground_state": {"method": "r²SCAN", "program": "our DFT code", "energy_above_hull_meV_per_atom": 40, "magnetic_order": "none"}, "notes_on_the_results": {"notes": ["Within 1.5 eV of the Fermi level the density of states, per eV and atom and averaged over about 0.1 eV, is highest (0.86) at −1.35 eV. Within 1.5 eV of the Fermi level it is lowest (0.33) at +1.30 eV."]}, "run_times": {"this_property": ["Our DFT code, r²SCAN single point with density of states, 2 runs (8 atoms, 405 k-points, 2,304-point k-mesh for the density of states): 1.9 to 2.0 min each on 16 vCPUs (AMD EPYC).", "Of these, the runs added for the analysis of the shells (methods run: r²SCAN) used 30 vCPU-minutes.", "Of these, the runs added for the analysis of the Fermi level (methods run: r²SCAN) used 32 vCPU-minutes.", "A calculation may also rest on runs that weren't added for it."]}}